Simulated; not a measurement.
{"formula": "NdScSb", "space_group": "I4/mmm", "property": "magnetic moments under pressure", "method": {"name": "r²SCAN+rVV10, from cells of slightly less and more volume with the shape and atoms relaxed, at 0 K", "program": "our DFT code", "known_error": "In our tests of r²SCAN on three strongly magnetic metals, the net moment's fall with pressure was within 12% of the measured one in two of them, but three times too small in YFe₂, and in 29 crystals whose d ln m/d ln V was 1 or more, another meta-GGA found no magnetic order in half, and typically differed by a factor of two in the rest; none of those tests used our PAW files with 4f in the core."}, "notes": ["The values leave out spin–orbit coupling.", "The remaining notes are on the crystal's structure and ground state.", "Nd is calculated as trivalent, with its 4f electrons held in the core, so their moment and levels are left out. Its PAW file is pslibrary's, regenerated with an added f projector that was set by agreement with VASP.", "The ground state's values with spin–orbit coupling are our DFT code's without it, plus the changes that VASP finds in r²SCAN, since our DFT code can't add it with our PAW files that hold 4f electrons in the core.", "r²SCAN+rVV10 can give a metal moments that are too large, or that the real one lacks, and can choose the wrong order."], "structure": {"cell": {"a": 4.453, "c": 16.477}, "sites": [["Nd", "4e", 0, 0, 0.1754], ["Sc", "4c", 0, 0.5, 0], ["Sb", "4e", 0, 0, 0.3735]], "relaxed_in": "r²SCAN+rVV10", "starting_structure": "a calculated one from the Materials Project"}, "values": {"log_moment_slope_with_log_volume": 0.82, "hydrostatic_bulk_modulus_GPa": 71.1}, "ground_state": {"method": "r²SCAN+rVV10", "program": "our DFT code", "energy_above_hull_meV_per_atom": 0, "magnetic_order_without_4f_moments": "antiferromagnetic"}, "notes_on_the_results": {"notes": ["With 2% less and more volume (steps of 0.02 in ln V), and the shape and atoms relaxed, in the same magnetic order, the pressure changes by +1.48 and −1.36 GPa, which is a bulk modulus of 71.1 GPa. Each 1% of volume changes a by 0.36% and c by 0.28%.", "The integral of the spin density's size, which is 0.36 μB per atom, changes by −1.48% when squeezed and by +1.79% when stretched, so d ln m/d ln V is 0.82."]}, "run_times": {"this_property": ["Our DFT code, r²SCAN+rVV10 relaxation in a fixed cell, 5 runs (12 atoms, 256 k-points, spin-polarised): from 22 s (2 steps) to 31 s (4 steps) on 16 vCPUs (AMD EPYC), summing to 2.3 min."]}}